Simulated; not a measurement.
{"formula": "LaFe4Al", "space_group": "Cmmm", "property": "magnetic moments under pressure", "method": {"name": "r²SCAN, from cells of slightly less and more volume with the shape and atoms relaxed, at 0 K", "program": "dft", "known_error": "In our tests of r²SCAN on three strongly magnetic metals, the net moment's fall with pressure was within 12% of the measured one in two of them, but three times too small in YFe₂, and in 29 crystals whose d ln m/d ln V was 1 or more, another meta-GGA found no magnetic order in half, and typically differed by a factor of two in the rest."}, "notes": ["The remaining notes are on the crystal's structure and ground state.", "r²SCAN puts the magnetic metals Cr, Fe and Co too low in energy beside many of their compounds, so one that has been made can seem unstable, most of all where that element is among its competing phases.", "r²SCAN can give a metal moments that are too large, or that the real one lacks, and can choose the wrong order."], "structure": {"cell": {"a": 5.271, "b": 9.321, "c": 3.998}, "sites": [["La", "2a", 0, 0, 0], ["Fe", "4f", 0.25, 0.25, 0.5], ["Fe", "4i", 0, 0.3202, 0], ["Al", "2c", 0.5, 0, 0.5]], "relaxed_in": "r²SCAN", "starting_structure": "a guess, made by putting other elements into another crystal's structure, and relaxing or resizing it with learned potentials"}, "values": {"log_moment_slope_with_log_volume": 0.76, "hydrostatic_bulk_modulus_GPa": 93.0}, "ground_state": {"method": "r²SCAN", "program": "dft", "energy_above_hull_meV_per_atom": 120, "magnetic_order": "antiferromagnetic"}, "notes_on_the_results": {"notes": ["With 2% less and more volume (steps of 0.02 in ln V), and the shape and atoms relaxed, in the same magnetic order, the pressure changes by +1.90 and −1.82 GPa, which is a bulk modulus of 93.0 GPa. Each 1% of volume changes a by 0.47%, b by 0.43% and c by 0.10%.", "The integral of the spin density's size, which is 2.01 μB per atom, changes by −1.56% when squeezed and by +1.47% when stretched, so d ln m/d ln V is 0.76."]}, "run_times": {"this_property": ["r²SCAN relaxation in a fixed cell, 8 runs (12 atoms, 448 k-points, spin-polarised): from 25 s (1 step) to 45 s (3 steps) on 16 vCPUs (AMD EPYC), summing to 4.2 min."]}}